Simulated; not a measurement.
{"material": "amorphous C₅₁H₄₉ at 1.536 g/cm³", "nominal_atomic_percent": {"C": 51.0, "H": 49.0}, "how_its_cells_were_made": "Learned potentials (NEPs) cooled 6 melts of about 151 atoms (starting temperature 4000 K) at 8.8 to 35 K/ps, at the stated density. Of several coolings of each, the amorphous one of lowest energy was annealed by the learned potential PET-MAD. The amorphous ones were 6 from NEP89. VASP, in r²SCAN+rVV10 without spin, then relaxed each glass's atoms at 0 K. Springs hindered gas molecules from forming while it was hot. The density is an input. So fast a quench leaves far more dangling bonds than a real film has, and the composition may really crystallise or unmix.", "remarks": ["Some of these results are doubtful; see the notes after them."], "cells": 5, "density": {"method": "It's an input.", "g_per_cm3": 1.54}, "pressure": {"method": "The static pressure at that density, in r²SCAN+rVV10 by our DFT code.", "known_error": "It was within 1.5 GPa of VASP's in 19 films. It depends on the quench, and isn't a prediction of a deposited film's stress.", "gpa": 4.0}, "thermal_conductivity": {"method": "Calculated by the harmonic theory of Allen and Feldman, in r²SCAN+rVV10 without spin, by our plane-wave PAW DFT code. That relaxed each cell's atoms again at its volume, to 0.003 eV/Å, and found its force constants by perturbation theory, at 500 eV and the k-point (¼, ¼, ¼). They were interpolated to 4×4×4 wavevectors. The long-ranged forces of the Born charges are left out in every cell, where the filled and empty levels at that k-point, which may be a defect's, lie within 0.5 eV, and the levels there are smeared by 0.05 eV. A mode's diffusivity sums its couplings to the others by the heat flux, and we gave that sum's delta function a Gaussian's standard deviation of 2.4 meV, which is four spacings of the lower half of the modes. The modes have Bose–Einstein statistics, and the structure is frozen at every temperature. Anharmonicity, the long free paths of sound waves, any electrons' heat and a film's interfaces are left out.", "known_error": "It failed its check, and can read far too low. For 17 films of silicon nitride, silicon and carbon at room temperature, it gave a median 0.7 of the measured value, and 0.4 to 1.0 for eight in ten. It told them apart no better than one constant does. Hydrogenated silicon came out at a third of the measured value, and a bulk diamond-like carbon at under a tenth. Three carbon films read 0.8 to 1.5 at room temperature, and 0.4 to 0.9 at 100 K.", "numerical_tests": "In tests on ten networks' cells, more k-points moved the value at 300 K by 1% or less, and the Born charges' forces by up to 3%. Twice the atoms raised silicon's by 11%. VASP's force constants, with our own sum, agreed within about 1% in one cell.", "at_300_k_w_per_m_k": 0.689, "its_standard_error_over_the_cells": 0.03, "by_cell_at_300_k_w_per_m_k": {"1": 0.763, "2": 0.669, "3": 0.704, "4": 0.707, "5": 0.603}, "thermal_diffusivity_at_300_k_mm2_per_s": 0.39, "by_temperature_w_per_m_k": {"100 K": 0.318, "150 K": 0.446, "200 K": 0.545, "250 K": 0.625, "300 K": 0.689, "400 K": 0.788, "500 K": 0.856, "600 K": 0.903}}, "minimum_thermal_conductivity": {"method": "Cahill and Pohl's formula, for comparison, with the speeds of sound from Voigt's averages of VASP's r²SCAN+rVV10 elastic constants. For those a learned potential proposed how the ions follow a strain.", "known_error": "For 17 films, the value at 300 K was a median 0.75 of the measured one, and 0.55 to 1.5 for eight in ten. It told them apart no better than one constant does.", "longitudinal_and_transverse_speeds_km_per_s": [7.34, 3.78], "at_300_k_w_per_m_k": 1.6, "at_high_temperature_w_per_m_k": 2.2}, "thermodynamics": {"method": "Our harmonic sums over the same r²SCAN+rVV10 modes of our DFT code, at constant volume.", "known_error": "They weren't checked against measurements. They leave out anharmonicity, expansion, the glass transition and the configurational entropy.", "heat_capacity_j_per_g_k": {"100 K": 0.339, "150 K": 0.546, "200 K": 0.746, "250 K": 0.948, "300 K": 1.15, "400 K": 1.54, "500 K": 1.87, "600 K": 2.14}, "vibrational_entropy_at_300_k_j_per_k_and_mole_of_atoms": 6.32, "zero_point_energy_mev_per_atom": 234.0}, "vibrations": {"method": "Our sums over the same harmonic r²SCAN+rVV10 modes and Allen–Feldman diffusivities of our DFT code, with the cells pooled. A participation ratio is 1 where all atoms share a mode's energy equally.", "known_error": "They weren't checked against measurements. In four cells of various glasses, VASP's wavenumbers agreed within about 5 cm⁻¹ (root mean square). So small a cell describes the lowest band poorly, and overstates a localised mode's participation ratio.", "columns": ["per cent of the modes", "their mean diffusivity in mm²/s", "per cent of the conductivity at 300 K", "their mean participation ratio at Γ"], "by_wavenumber_per_cm": {"0 to 200": [7.5, 0.702, 42.8, 0.27], "200 to 400": [10.4, 0.405, 29.8, 0.31], "400 to 600": [8.7, 0.326, 15.2, 0.32], "600 to 800": [7.7, 0.247, 6.9, 0.23], "800 to 1000": [10.2, 0.131, 2.9, 0.18], "1000 to 1200": [10.5, 0.103, 1.4, 0.18], "1200 to 1400": [14.4, 0.079, 0.7, 0.16], "1400 to 1600": [11.9, 0.05, 0.2, 0.11], "1600 to 1800": [2.4, 0.024, 0.0, 0.05], "2800 to 3000": [2.3, 0.004, 0.0, 0.01], "3000 to 3200": [11.8, 0.005, 0.0, 0.02], "3200 to 3400": [2.3, 0.001, 0.0, 0.01]}}, "notes_on_the_results": {"remarks": ["At this density 1 of the 6 melts ended with a large hole, or with no network that runs through the cell in all three directions, and is left out.", "The cells together hold free molecules, which a real film might lose: 2 C2H6, 2 CH4."]}, "run_times": ["r²SCAN+rVV10 relaxation, perturbation theory and Allen–Feldman sums in our DFT code, 5 runs (151 atoms): 653 to 912 s each on 16 vCPUs (AMD EPYC)."]}